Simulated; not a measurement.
{"formula": "Ta2Fe3Rh", "space_group": "P6_3/mmc", "property": "a calculation that gave no result", "of": {"calculation": "magnetocrystalline anisotropy", "settings": {"functional": "r2SCAN", "self-consistent": false}}, "method": {"name": "magnetocrystalline anisotropy, for the crystal as relaxed in r²SCAN", "program": "dft"}, "notes": ["The remaining notes are on the crystal's structure and ground state.", "r²SCAN puts the magnetic metals Cr, Fe and Co too low in energy beside many of their compounds, so one that has been made can seem unstable, most of all where that element is among its competing phases.", "r²SCAN can give a metal moments that are too large, or that the real one lacks, and can choose the wrong order."], "structure": {"cell": {"a": 4.894, "c": 8.098}, "sites": [["Ta", "4f", "1/3", "2/3", 0.0589], ["Fe", "6h", 0.8265, 0.653, 0.25], ["Rh", "2a", 0, 0, 0]], "relaxed_in": "r²SCAN", "starting_structure": "a guess, made by putting other elements into a structure that a learned potential had relaxed, and scaling its cell"}, "ground_state": {"method": "r²SCAN", "program": "dft", "energy_above_hull_meV_per_atom": 63, "magnetic_order": "antiferromagnetic"}, "notes_on_the_results": {"notes": ["The anisotropy is not settled, since the finest k-mesh gives K = −0.69 MJ/m³, but only to within about 0.99. Spin–orbit coupling is added to the collinear state by second variation. In r²SCAN the spin moments within atomic spheres are Ta ±0.06, Fe ±2.60 μB. The finest k-mesh has 8,640 points, with 100 empty bands and a smearing of 0.1 eV."]}, "run_times": {"this_calculation": ["r²SCAN single point with force-theorem magnetic anisotropy, 3 runs (12 atoms, 320 k-points, spin-polarised): from 60 s to 9.5 min (8,640-point k-mesh for the non-self-consistent bands) on 16 vCPUs (Intel Xeon), summing to 13 min.", "pymatgen, Ewald sums of magnetic dipoles: 1 s on 4 vCPUs (AMD EPYC).", "Together these used 3.6 vCPU-hours."]}}